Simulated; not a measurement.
{"formula": "CuGaSe2", "space_group": "I-42d", "property": "sound speeds, the Debye temperature, and rough estimates of the thermal conductivity", "method": {"name": "Christoffel's equation for sound, starting from the crystal as relaxed in rVV10", "program": "VASP 6.6.1", "run_in": "rVV10", "by_quantity": ["Debye temperature, longitudinal speed of sound, transverse speed of sound: rVV10, from the elastic constants"], "in_general": "The elastic constants, from strained cells in the ground state's own method, give the speeds and the Debye temperature. Cahill's model gives the conductivity of a glass, and Slack's formula a rough one for the crystal, with no scattering calculated and the anharmonicity guessed from Poisson's ratio. In our test on 51 measured crystals, with r²SCAN's elastic constants, Slack's was typically off by a factor of 2.6, either way. The ground state's own program gives the stresses. Our own scripts fit the elastic constants to them, and apply the published formulas."}, "values": {"longitudinal_sound_speed_of_a_polycrystal_in_km/s": 4.26, "shear_sound_speed_of_a_polycrystal_in_km/s": 2.26, "Debye_mean_of_the_sound_speeds_in_km/s": 2.5, "highest_sound_speed_in_any_direction_in_km/s": 4.56, "lowest_sound_speed_in_any_direction_in_km/s": 1.77, "acoustic_impedance_of_a_polycrystal_in_MRayl": 22.3, "Debye_temperature_from_the_elastic_constants_in_K": 261, "least_lattice_thermal_conductivity_at_300_K_by_Cahill's_model_in_W/(m_K)": 0.57, "lattice_thermal_conductivity_at_300_K_by_Slack's_formula_in_W/(m_K)": null}, "structure": {"cell": {"a": 5.714, "c": 11.343}, "sites": [["Cu", "4a", 0, 0, 0], ["Ga", "4b", 0, 0, 0.5], ["Se", "8d", 0.2432, 0.25, 0.125]], "relaxed_in": "rVV10", "starting_structure": "a measured one from the Crystallography Open Database"}, "notes_on_the_results": {"notes": ["Sound, from the elastic constants by VASP's rVV10: in a polycrystal 4.26 km/s lengthwise and 2.26 in shear, from a bulk modulus of 59.4 GPa, a shear modulus of 26.6 GPa and a density of 5.22 g/cm³. Its acoustic impedance is 22.3 MRayl.", "The three waves' speeds in km/s are 3.95, 2.67 and 2.65 along a; 3.93, 2.65 and 2.65 along c. Over all directions they range from 1.77 to 4.56.", "Debye temperature: 261 K, from a mean speed of 2.50 km/s, which is over the single crystal's directions and weights the slowest waves most.", "Cahill's model gives 0.57 W/(m K) at 300 K for the conductivity that its lattice would have as a glass, which is roughly the least that it could have.", "In rVV10 it is a metal, whose electrons carry and scatter heat, so Slack's estimate is left out."]}, "run_times": {"this_calculation": ["The learned potential PET-OMat, finite-difference Hessian to precondition DFT's relaxation, 4 runs (8 atoms): 7 to 10 s each on 4 vCPUs, summing to 35 s.", "VASP, rVV10 relaxation in a fixed cell for the elastic constants, 4 runs (8 atoms, 12×12×12 k-mesh): from 6.4 min (2 steps) to 29 min (3 steps) on 16 vCPUs (AMD EPYC), summing to 65 min.", "Together these used 17 vCPU-hours."]}}